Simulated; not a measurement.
{"material": "Pd(111) on In₂O₃(01−12) (corundum structure)", "family": "metal films on oxides and halides", "design": {"metal": "Pd(111)", "substrate": "rh-In2O3(01-12)"}, "interface": "Pd(111) on In₂O₃(01−12) (corundum structure)", "metal_structure": "fcc", "model": "A clean film on a clean face, at 0 K. It is strained to a common cell with at least six of its atoms to a layer, and never to a smaller one or a multiple of that, even where the two lattices match, so it usually meets the face at many different sites. The work of adhesion is the work to part them, or twice the metal's surface energy if that is less. The contact angle follows from it by the Young–Dupré equation.", "method": "r²SCAN+rVV10 with PAW at 450 eV, in the DFT code. The learned potential PET-MAD searched for the face's reconstruction and the film's placing, and DFT relaxed the lowest that it found, with the ceramic's lower half held and the film's outer layers rigid. There is no dipole correction. Each material's crystal and surface energy, and an insulator's band edges, were calculated once beforehand, and aren't among this design's timed runs.", "check_against_measurements": {"summary": "The work of adhesion was compared with published wetting, mostly read at second hand (Harding 1970, Ogino 1973, Li 1992, Gladkikh 2015, and others). Nearly all is of liquid drops, whose works were divided by 0.78, the median ratio of the liquids' measured tensions to the calculated surface energies. On 46 pairs, changes were 0.73 J/m² off, against 0.84 for predicting none, but changes of substrate alone were no better than predicting none, and Fe, Co and Ni on silica came out about 1 J/m² too low. So the least change is supported only for a change of metal. A single contact angle, fitted to all pairs, does better, at 0.60. Pairs that reacted in the laboratory were left out, though some are allowed here, such as Ti on MgO. The angle was not scored, and the height and the barrier are unchecked. Three pairs that were found later, on Y₂O₃ and BaTiO₃, were missed by 0.4 to 0.6 J/m², and leave those figures nearly as they are. Only 16 of the listed crystals were compared, so the rest are unchecked, as are films of Sb, Bi and compounds.", "properties": {"work of adhesion": {"bar": "missed, with an error in a change of 0.73 J/m² where at most 0.45 was allowed, and 73% of signs right where 80% were needed", "least_change_taken_as_resolved": "0.8 J/m²"}}, "failed": {"a work of adhesion's change between two substrates": "an error in a change of 0.68 J/m², against a bar of 0.45 and 0.60 for predicting no change"}}, "warnings": ["A barrier below about 1 eV may be no barrier at all, since r²SCAN's Fermi level stops near its own conduction edge, which lies up to 0.8 eV below HSE06's."], "work_of_adhesion_J_per_m2": 1.88, "work_to_part_J_per_m2": 1.88, "work_to_part_before_sides_relax_J_per_m2": 2.23, "work_to_part_by_PET_MAD_J_per_m2": 1.43, "given_back_as_sides_relax_J_per_m2": {"film": 0.05, "ceramic": 0.29}, "contact_angle_degrees": 90, "metal_surface_energy_J_per_m2": 1.89, "ceramic_surface_energy_mean_of_both_faces_J_per_m2": 1.52, "first_layer_above_highest_ceramic_atom_angstrom": 2.02, "first_layer_to_nearest_ceramic_atom": {"Pd–O": {"least_angstrom": 2.08, "mean_angstrom": 2.76, "film_atoms": 14, "film_atoms_near_the_least": 6, "near_means_within_angstrom": 0.35}, "Pd–In": {"least_angstrom": 2.61, "mean_angstrom": 2.89, "film_atoms": 14, "film_atoms_near_the_least": 9, "near_means_within_angstrom": 0.35}}, "in_the_top_angstrom_of_a_cell_of_the_bare_face": "2 O and 2 In", "area_angstrom2": 95.3, "film_principal_strains": [0.0657, -0.026], "angle_as_laid_between_film_shortest_in_plane_bond_and_face_shortest_repeat_degrees": 0.0, "k_mesh": [5, 2, 1], "electron_barrier_with_HSE06_edges_eV": 0.34, "ceramic_HSE06_gap_on_its_mesh_eV": 2.8, "barrier_range_over_the_middle_atoms_eV": 0.23, "barrier_definition": "The bulk's HSE06 conduction edge, lined up on the electrostatic potential at the slab's middle atoms, less the slab's r²SCAN+rVV10 Fermi level. The range is the span of those atoms' line-ups. That span is between single sites of a thin, relaxed slab, and isn't the mean's error. In 173 test designs the innermost atoms alone moved the mean by at most about 0.25 eV.", "bulk_HSE06_and_r2SCAN_edges_seconds_on_16_CPUs": 55, "structure_relaxed_by_PET_MAD": {"cell_angstrom": [[5.497, 0.0, 0.0], [0.0, 17.335, 0.0], [0.0, 0.0, 30.083]], "elements": ["O", "O", "O", "O", "O", "O", "In", "In", "In", "In", "In", "In", "O", "O", "O", "O", "O", "O", "In", "In", "In", "In", "In", "In", "O", "O", "O", "O", "O", "O", "O", "O", "O", "O", "O", "O", "In", "In", "In", "In", "In", "In", "O", "O", "O", "O", "O", "O", "In", "In", "In", "In", "In", "In", "O", "O", "O", "O", "O", "O", "O", "O", "O", "O", "O", "O", "In", "In", "In", "In", "In", "In", "O", "O", "O", "O", "O", "O", "In", "In", "In", "In", "In", "In", "O", "O", "O", "O", "O", "O", "Pd", "Pd", "Pd", "Pd", "Pd", "Pd", "Pd", "Pd", "Pd", "Pd", "Pd", "Pd", "Pd", "Pd", "Pd", "Pd", "Pd", "Pd", "Pd", "Pd", "Pd", "Pd", "Pd", "Pd", "Pd", "Pd", "Pd", "Pd", "Pd", "Pd", "Pd", "Pd", "Pd", "Pd", "Pd", "Pd", "Pd", "Pd", "Pd", "Pd", "Pd", "Pd", "Pd", "Pd", "Pd", "Pd", "Pd", "Pd", "Pd", "Pd", "Pd", "Pd", "Pd", "Pd", "Pd", "Pd"], "positions_angstrom": [[1.928, 4.714, 5.5], [1.928, 10.492, 5.5], [1.928, 16.27, 5.5], [0.818, 1.825, 5.5], [0.818, 7.603, 5.5], [0.818, 13.381, 5.5], [2.625, 0.891, 5.866], [2.625, 6.669, 5.866], [2.625, 12.447, 5.866], [0.12, 3.78, 5.866], [0.12, 9.558, 5.866], [0.12, 15.336, 5.866], [4.381, 5.388, 6.536], [4.381, 11.166, 6.536], [4.381, 16.945, 6.536], [3.861, 2.499, 6.536], [3.861, 8.277, 6.536], [3.861, 14.055, 6.536], [2.764, 4.092, 7.462], [2.764, 9.87, 7.462], [2.764, 15.648, 7.462], [5.479, 1.202, 7.462], [5.479, 6.981, 7.462], [5.479, 12.759, 7.462], [1.924, 0.398, 7.88], [1.924, 6.176, 7.88], [1.924, 11.955, 7.88], [0.821, 3.287, 7.88], [0.821, 9.066, 7.88], [0.821, 14.844, 7.88], [4.673, 1.434, 9.427], [4.673, 7.212, 9.427], [4.673, 12.991, 9.427], [3.571, 4.324, 9.427], [3.571, 10.102, 9.427], [3.571, 15.88, 9.427], [0.0, 3.504, 9.801], [0.0, 9.282, 9.801], [0.0, 15.061, 9.801], [2.747, 0.615, 9.801], [2.747, 6.393, 9.801], [2.747, 12.172, 9.801], [1.629, 2.204, 10.639], [1.629, 7.982, 10.639], [1.629, 13.76, 10.639], [1.12, 5.093, 10.639], [1.12, 10.871, 10.639], [1.12, 16.649, 10.639], [5.501, 0.898, 11.506], [5.49, 6.675, 11.466], [5.499, 12.461, 11.471], [2.746, 3.786, 11.486], [2.746, 9.569, 11.462], [2.754, 15.348, 11.478], [4.677, 2.956, 11.843], [4.67, 8.74, 11.804], [4.687, 14.526, 11.832], [3.563, 0.078, 11.854], [3.561, 5.847, 11.819], [3.572, 11.633, 11.812], [1.928, 4.022, 13.461], [1.947, 9.795, 13.428], [1.974, 15.539, 13.46], [0.796, 1.119, 13.511], [0.781, 6.92, 13.433], [0.803, 12.667, 13.439], [2.743, 0.294, 13.814], [2.717, 6.116, 13.744], [2.742, 11.881, 13.741], [5.485, 3.198, 13.795], [5.5, 9.008, 13.726], [5.528, 14.762, 13.771], [4.342, 4.798, 14.624], [4.358, 10.564, 14.599], [4.398, 16.321, 14.687], [3.855, 1.889, 14.702], [3.864, 7.69, 14.589], [3.909, 13.43, 14.624], [2.733, 3.547, 15.483], [2.754, 9.281, 15.454], [2.798, 15.008, 15.493], [-0.014, 0.619, 15.585], [-0.046, 6.429, 15.455], [-0.01, 12.138, 15.478], [1.905, 5.63, 15.784], [1.939, 11.281, 15.765], [1.922, 17.028, 15.825], [0.77, 2.747, 15.86], [0.784, 8.468, 15.763], [0.882, 14.105, 15.786], [5.69, 3.76, 17.761], [8.484, 3.793, 18.064], [7.403, 6.237, 17.813], [6.098, 8.74, 17.815], [10.1, 6.279, 17.959], [8.875, 8.758, 17.962], [7.641, 11.303, 17.832], [6.39, 13.795, 17.857], [10.367, 11.23, 17.924], [9.162, 13.744, 17.88], [7.939, 16.312, 17.858], [6.835, 1.375, 18.006], [10.671, 16.199, 17.902], [9.578, 1.344, 17.924], [5.417, 2.254, 20.145], [8.178, 2.22, 20.202], [7.004, 4.727, 20.125], [5.883, 7.216, 20.117], [9.809, 4.718, 20.159], [8.589, 7.162, 20.133], [7.413, 9.689, 20.098], [6.23, 12.175, 20.1], [10.188, 9.655, 20.148], [8.957, 12.129, 20.119], [7.777, 14.645, 20.088], [6.563, 17.095, 20.151], [10.52, 14.604, 20.138], [9.323, 17.072, 20.129], [5.208, 0.644, 22.336], [7.957, 0.644, 22.336], [6.779, 3.12, 22.336], [5.601, 5.597, 22.336], [9.528, 3.12, 22.336], [8.35, 5.597, 22.336], [7.172, 8.073, 22.336], [5.994, 10.55, 22.336], [9.92, 8.073, 22.336], [8.742, 10.55, 22.336], [7.564, 13.026, 22.336], [6.386, 15.502, 22.336], [10.313, 13.026, 22.336], [9.135, 15.502, 22.336], [5.47, 3.946, 24.583], [8.219, 3.946, 24.583], [7.041, 6.422, 24.583], [5.863, 8.899, 24.583], [9.789, 6.422, 24.583], [8.611, 8.899, 24.583], [7.433, 11.375, 24.583], [6.255, 13.852, 24.583], [10.182, 11.375, 24.583], [9.004, 13.852, 24.583], [7.826, 16.328, 24.583], [6.648, 1.47, 24.583], [10.575, 16.328, 24.583], [9.397, 1.47, 24.583]]}, "structure_relaxed_by_DFT": {"cell_angstrom": [[5.497, 0.0, 0.0], [0.0, 17.335, 0.0], [0.0, 0.0, 30.083]], "elements": ["O", "O", "O", "O", "O", "O", "In", "In", "In", "In", "In", "In", "O", "O", "O", "O", "O", "O", "In", "In", "In", "In", "In", "In", "O", "O", "O", "O", "O", "O", "O", "O", "O", "O", "O", "O", "In", "In", "In", "In", "In", "In", "O", "O", "O", "O", "O", "O", "In", "In", "In", "In", "In", "In", "O", "O", "O", "O", "O", "O", "O", "O", "O", "O", "O", "O", "In", "In", "In", "In", "In", "In", "O", "O", "O", "O", "O", "O", "In", "In", "In", "In", "In", "In", "O", "O", "O", "O", "O", "O", "Pd", "Pd", "Pd", "Pd", "Pd", "Pd", "Pd", "Pd", "Pd", "Pd", "Pd", "Pd", "Pd", "Pd", "Pd", "Pd", "Pd", "Pd", "Pd", "Pd", "Pd", "Pd", "Pd", "Pd", "Pd", "Pd", "Pd", "Pd", "Pd", "Pd", "Pd", "Pd", "Pd", "Pd", "Pd", "Pd", "Pd", "Pd", "Pd", "Pd", "Pd", "Pd", "Pd", "Pd", "Pd", "Pd", "Pd", "Pd", "Pd", "Pd", "Pd", "Pd", "Pd", "Pd", "Pd", "Pd"], "positions_angstrom": [[1.928, 4.714, 5.5], [1.928, 10.492, 5.5], [1.928, 16.27, 5.5], [0.818, 1.825, 5.5], [0.818, 7.603, 5.5], [0.818, 13.381, 5.5], [2.625, 0.891, 5.866], [2.625, 6.669, 5.866], [2.625, 12.447, 5.866], [0.12, 3.78, 5.866], [0.12, 9.558, 5.866], [0.12, 15.336, 5.866], [4.381, 5.388, 6.536], [4.381, 11.166, 6.536], [4.381, 16.945, 6.536], [3.861, 2.499, 6.536], [3.861, 8.277, 6.536], [3.861, 14.055, 6.536], [2.764, 4.092, 7.462], [2.764, 9.87, 7.462], [2.764, 15.648, 7.462], [5.479, 1.202, 7.462], [5.479, 6.981, 7.462], [5.479, 12.759, 7.462], [1.924, 0.398, 7.88], [1.924, 6.176, 7.88], [1.924, 11.955, 7.88], [0.821, 3.287, 7.88], [0.821, 9.066, 7.88], [0.821, 14.844, 7.88], [4.673, 1.434, 9.427], [4.673, 7.212, 9.427], [4.673, 12.991, 9.427], [3.571, 4.324, 9.427], [3.571, 10.102, 9.427], [3.571, 15.88, 9.427], [0.0, 3.504, 9.801], [0.0, 9.282, 9.801], [0.0, 15.061, 9.801], [2.747, 0.615, 9.801], [2.747, 6.393, 9.801], [2.747, 12.172, 9.801], [1.629, 2.204, 10.639], [1.629, 7.982, 10.639], [1.629, 13.76, 10.639], [1.12, 5.093, 10.639], [1.12, 10.871, 10.639], [1.12, 16.649, 10.639], [5.5, 0.9, 11.508], [5.488, 6.674, 11.471], [5.497, 12.46, 11.474], [2.749, 3.785, 11.489], [2.749, 9.568, 11.466], [2.756, 15.349, 11.482], [4.681, 2.962, 11.835], [4.674, 8.745, 11.795], [4.688, 14.531, 11.819], [3.561, 0.085, 11.838], [3.558, 5.851, 11.812], [3.57, 11.637, 11.802], [1.924, 4.017, 13.443], [1.943, 9.798, 13.41], [1.976, 15.549, 13.446], [0.794, 1.114, 13.493], [0.786, 6.919, 13.418], [0.806, 12.673, 13.423], [2.739, 0.298, 13.806], [2.714, 6.112, 13.746], [2.738, 11.884, 13.737], [5.492, 3.189, 13.799], [5.503, 9.009, 13.726], [5.537, 14.764, 13.762], [4.349, 4.798, 14.601], [4.36, 10.576, 14.571], [4.4, 16.332, 14.637], [3.857, 1.898, 14.666], [3.863, 7.696, 14.561], [3.906, 13.443, 14.585], [2.74, 3.542, 15.477], [2.763, 9.289, 15.445], [2.818, 15.016, 15.495], [-0.031, 0.608, 15.583], [-0.052, 6.429, 15.456], [-0.026, 12.155, 15.48], [1.896, 5.611, 15.755], [1.925, 11.296, 15.73], [1.932, 17.052, 15.804], [0.792, 2.723, 15.857], [0.798, 8.468, 15.729], [0.882, 14.142, 15.749], [5.687, 3.834, 17.769], [8.479, 3.828, 18.056], [7.368, 6.266, 17.791], [6.075, 8.762, 17.783], [10.061, 6.33, 17.953], [8.851, 8.789, 17.968], [7.64, 11.292, 17.801], [6.376, 13.761, 17.818], [10.367, 11.253, 17.925], [9.152, 13.753, 17.863], [7.935, 16.316, 17.831], [6.836, 1.412, 17.934], [10.677, 16.205, 17.866], [9.58, 1.369, 17.907], [5.429, 2.261, 20.108], [8.18, 2.212, 20.153], [7.019, 4.735, 20.103], [5.895, 7.23, 20.079], [9.831, 4.724, 20.118], [8.59, 7.17, 20.107], [7.406, 9.706, 20.068], [6.238, 12.203, 20.065], [10.189, 9.672, 20.114], [8.956, 12.145, 20.089], [7.776, 14.659, 20.047], [6.572, 17.114, 20.094], [10.52, 14.628, 20.1], [9.331, 17.076, 20.096], [5.21, 0.648, 22.287], [7.959, 0.648, 22.287], [6.781, 3.125, 22.287], [5.603, 5.601, 22.287], [9.529, 3.125, 22.287], [8.351, 5.601, 22.287], [7.173, 8.078, 22.287], [5.995, 10.554, 22.287], [9.922, 8.078, 22.287], [8.744, 10.554, 22.287], [7.566, 13.03, 22.287], [6.388, 15.507, 22.287], [10.315, 13.03, 22.287], [9.137, 15.507, 22.287], [5.472, 3.95, 24.534], [8.22, 3.95, 24.534], [7.042, 6.427, 24.534], [5.864, 8.903, 24.534], [9.791, 6.427, 24.534], [8.613, 8.903, 24.534], [7.435, 11.38, 24.534], [6.257, 13.856, 24.534], [10.184, 11.38, 24.534], [9.006, 13.856, 24.534], [7.828, 16.332, 24.534], [6.65, 1.474, 24.534], [10.576, 16.332, 24.534], [9.398, 1.474, 24.534]]}, "run_times": ["search of a film's placings with PET-MAD (146 atoms): 83 s on 16 vCPUs (AMD EPYC).", "r²SCAN+rVV10 relaxation of a slab, 5 runs (56 to 146 atoms): 39 to 436 s each on 16 vCPUs (AMD EPYC).", "r²SCAN+rVV10 levels of a slab (146 atoms): 154 s on 16 vCPUs (AMD EPYC)."]}